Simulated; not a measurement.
{"series": "Capture at the levels of v_Si in hafnon, HfSiO₄", "what_changes": "the charge", "about": "These values are gathered from the members' own records, and the series may have further members that aren't given here. A pair of members is compared in the methods that have both. The methods disagree on it if two put it in opposite orders, each by more than any stated margin, and it's otherwise too close to tell if one is within that margin. Signs are counted likewise. A percentage is null where the mean size is within the margin. Agreement between methods doesn't show that they're right.", "quantities": [{"quantity": "the level above the valence band, in eV", "methods_and_checks": ["DFT, in supercells of 120 to 224 sites, with the screened hybrid HSE06, r²SCAN with 1/ε∞ of exact exchange (DD-r²SCAN), the middle-range hybrid HISS and plain r²SCAN. Each has its own band edges and its own curves, along the line between the two charges' minima. A small v is a vacancy. HSE06's levels passed their lab check, missing 55 measured ones, mostly in Si, Ge and GaN, by 0.13 eV on average (10% of the gap), while HISS's and r²SCAN's failed it. HSE06's differences within a host missed by 0.14 eV, nearly their own mean size, its only three in oxides were about 0.4 eV too shallow, and no gate oxide or silicon nitride was checked."], "members": [{"member": "(+1/0)", "note": "Its own record has further notes. Its +1 is a form that was reached from a neighbouring charge, 1.54 eV (21% of the gap) under the search's, and other members may have such a form uncounted. The search for starts, in HSE06 or r²SCAN, met a state well under its own lowest v_Si(+1), at this charge or another, in which the host had rearranged further or another defect had formed. That state wasn't taken as a start. The search for starts, in HSE06 or r²SCAN, met a state well under its own lowest v_Si(0), at this charge or another, in which the host had rearranged further or another defect had formed. That state wasn't taken as a start.", "DD-r²SCAN": 2.47, "HISS": 2.31}, {"member": "(0/-1)", "note": "Its own record has further notes. The search for starts, in HSE06 or r²SCAN, met a state well under its own lowest v_Si(0), at this charge or another, in which the host had rearranged further or another defect had formed. That state wasn't taken as a start.", "HSE06": 2.3, "DD-r²SCAN": 3.02, "HISS": 2.84}, {"member": "(-2/-3)", "note": "-2 is never the stable charge. -3 is never the stable charge. Its own record has further notes.", "HSE06": 2.74, "DD-r²SCAN": 3.61, "HISS": 3.48, "r²SCAN": 1.91}]}, {"quantity": "the mean of the two charges' relaxation energies, in eV", "methods_and_checks": ["DFT, in supercells of 120 to 224 sites, with the screened hybrid HSE06, r²SCAN with 1/ε∞ of exact exchange (DD-r²SCAN), the middle-range hybrid HISS and plain r²SCAN. Each has its own band edges and its own curves, along the line between the two charges' minima. A small v is a vacancy. These missed their lab check: 20 in HSE06, mostly in GaN, were too large by 0.17 eV on average (53% of their mean), as an offset and not a factor, though changes within a host were good to 28%."], "members": [{"member": "(+1/0)", "note": "Its own record has further notes. Its +1 is a form that was reached from a neighbouring charge, 1.54 eV (21% of the gap) under the search's, and other members may have such a form uncounted.", "HSE06": 1.4, "DD-r²SCAN": 1.61, "HISS": 1.69}, {"member": "(0/-1)", "note": "Its own record has further notes.", "HSE06": 1.45, "DD-r²SCAN": 1.58, "HISS": 1.65}, {"member": "(-2/-3)", "note": "-2 is never the stable charge. -3 is never the stable charge. Its own record has further notes.", "HSE06": 1.46, "DD-r²SCAN": 1.7, "HISS": 1.75, "r²SCAN": 1.07}], "agreement": {"margin": 0.03, "all methods": {"on_each_member's_sign": {"disagree": 0}}, "DD-r²SCAN against HSE06": {"on_each_member's_sign": {"disagree": 0}, "on_each_pair's_order": {"disagree": 0}, "mean_difference": 0.193, "mean_absolute_difference_as_percent_of_the_mean_size": 13.5, "mean_absolute_difference_in_changes_between_members_as_percent_of_their_mean_size": 183.3}, "HISS against HSE06": {"on_each_member's_sign": {"disagree": 0}, "mean_difference": 0.26, "mean_absolute_difference_as_percent_of_the_mean_size": 18.1, "mean_absolute_difference_in_changes_between_members_as_percent_of_their_mean_size": 150.0}}}, {"quantity": "the classical barrier to capturing an electron, in eV, where the level is in the gap and the curves give one under 2.5", "methods_and_checks": ["DFT, in supercells of 120 to 224 sites, with the screened hybrid HSE06, r²SCAN with 1/ε∞ of exact exchange (DD-r²SCAN), the middle-range hybrid HISS and plain r²SCAN. Each has its own band edges and its own curves, along the line between the two charges' minima. A small v is a vacancy. These missed their lab check: half of 16 in HSE06 were 0.12 to 2.3 eV where the measured activation energy is under 0.09, so a high one doesn't show that the real capture is slow."], "members": [{"member": "(+1/0)", "note": "Its own record has further notes. Its +1 is a form that was reached from a neighbouring charge, 1.54 eV (21% of the gap) under the search's, and other members may have such a form uncounted. HSE06's is over 2.5."}, {"member": "(0/-1)", "note": "Its own record has further notes. DD-r²SCAN's and HISS's rest on an extended curve."}, {"member": "(-2/-3)", "note": "-2 is never the stable charge. -3 is never the stable charge. Its own record has further notes. HSE06's is 1.6 to over 2.5, by where the extension begins. DD-r²SCAN's and HISS's rest on an extended curve. In HSE06 the range of the electron's barrier includes an extension from a point at which two orbitals seem to mix, which tends to be too high."}]}, {"quantity": "the classical barrier to capturing a hole, in eV, where the level is in the gap and the curves give one under 2.5", "methods_and_checks": ["DFT, in supercells of 120 to 224 sites, with the screened hybrid HSE06, r²SCAN with 1/ε∞ of exact exchange (DD-r²SCAN), the middle-range hybrid HISS and plain r²SCAN. Each has its own band edges and its own curves, along the line between the two charges' minima. A small v is a vacancy. These missed their lab check: half of 16 in HSE06 were 0.12 to 2.3 eV where the measured activation energy is under 0.09, so a high one doesn't show that the real capture is slow."], "members": [{"member": "(+1/0)", "note": "Its own record has further notes. Its +1 is a form that was reached from a neighbouring charge, 1.54 eV (21% of the gap) under the search's, and other members may have such a form uncounted. HSE06's, DD-r²SCAN's and HISS's rest on an extended curve.", "HSE06": 0.0, "HISS": 0.06}, {"member": "(0/-1)", "note": "Its own record has further notes. HSE06's, DD-r²SCAN's and HISS's rest on an extended curve."}, {"member": "(-2/-3)", "note": "-2 is never the stable charge. -3 is never the stable charge. Its own record has further notes. HSE06's is 0.3 to 0.5, by where the extension begins. DD-r²SCAN's, HISS's and r²SCAN's rest on an extended curve."}]}]}